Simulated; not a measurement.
{"formula": "FrRb2At3", "space_group": "P-3m1", "property": "band gap", "method": {"name": "HSE06, without phonons or spin–orbit coupling, but for the values that name the coupling", "program": "dft", "known_error": "We have no test against measurement on compounds of At, and in our tests on ten ionic halides to which it gave 4 to 6 eV, HSE06 was 1.1 to 2.6 eV narrower than the measured band gap."}, "notes": ["The change that spin–orbit coupling makes to the gap is from HSE06 made self-consistent with it.", "The remaining notes are on the crystal's structure and ground state.", "Nearly all the compounds of At and Fr from which the hull is built are copies of like elements' compounds, so a missing competing phase is likelier than usual.", "Spin–orbit coupling, left out unless a result names it, is strong in At. In our r²SCAN tests it raised four astatides' formation energies by 0.2 eV per At atom, lowered KAtF₄'s by as much, and narrowed the astatides' gaps by up to 0.9 eV."], "structure": {"cell": {"a": 5.381, "c": 13.306}, "sites": [["Fr", "1a", 0, 0, 0], ["Rb", "2d", "1/3", "2/3", 0.3422], ["At", "1b", 0, 0, 0.5], ["At", "2d", "1/3", "2/3", 0.8152]], "relaxed_in": "r²SCAN+rVV10", "starting_structure": "a guess, made by putting other elements into another crystal's structure, with its cell estimated from like compounds, by learned potentials and a fit to DFT's volumes"}, "values": {"band_gap_eV": 3.85, "gap_type": "direct", "valence_top_at": "Γ", "conduction_bottom_at": "Γ", "least_direct_gap_eV": 3.85, "band_gap_with_spin_orbit_eV": 2.94, "least_direct_gap_with_spin_orbit_eV": 2.94}, "ground_state": {"method": "r²SCAN+rVV10", "program": "dft", "energy_above_hull_meV_per_atom": 23, "band_gap_eV": 3.42, "band_gap_with_spin_orbit_eV": 2.59, "magnetic_order": "none"}, "run_times": {"this_property": ["HSE06 single point with band energies (6 atoms, 36 k-points, bands at 3 k-points): 17 s on 16 vCPUs (AMD EPYC).", "HSE06 single point (6 atoms, 9 k-points): 11 s on 16 vCPUs (Intel Xeon).", "HSE06+SOC single point (6 atoms, 9 k-points): 51 s on 32 vCPUs (Intel Xeon).", "Together these used 35 vCPU-minutes."]}}